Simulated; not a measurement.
{"formula": "BiCuW2O8", "space_group": "P-1", "property": "second-order optical susceptibility", "method": {"name": "the symmetry of the structure as r²SCAN relaxed it, within 0.03 Å", "program": "dft", "known_error": "It is exact for that structure, but the relaxation can lose a weak distortion, and can't find one that the starting structure's symmetry forbids."}, "notes": ["The values leave out spin–orbit coupling.", "The remaining notes are on the crystal's structure and ground state.", "A measured crystal that otherwise matches it is reported with a distortion to a lower symmetry, which the calculated one lacks.", "r²SCAN binds monovalent Cu in oxides too weakly against divalent Cu and the metal, by about 0.1 eV for each Cu atom in our test against measurement. So it makes Cu₂O unstable against CuO and Cu, though the real one is stable.", "r²SCAN puts Cu's and Ag's filled d levels too high, so such a compound's gap is typically 0.8 to 1.5 eV too narrow, and can close.", "With spin–orbit coupling a gap in r²SCAN is usually too narrow, so it needn't be nearer the real one than the gap without."], "values": {"powder_d_pm_per_V": 0.0, "largest_d_with_pump_and_harmonic_polarised_alike_pm_per_V": 0.0}, "structure": {"cell": {"a": 5.01, "b": 6.052, "c": 6.161, "alpha": 109.45, "beta": 92.08, "gamma": 112.49}, "sites": [["Bi", "1a", 0, 0, 0], ["Cu", "1f", 0.5, 0, 0.5], ["W", "2i", 0.2443, 0.4767, 0.6667], ["O", "2i", 0.003, 0.254, 0.7759], ["O", "2i", 0.032, 0.6899, 0.6623], ["O", "2i", 0.4608, 0.2968, 0.5227], ["O", "2i", 0.4965, 0.7255, 0.9244]], "relaxed_in": "r²SCAN", "starting_structure": "a measured one from the Crystallography Open Database"}, "ground_state": {"method": "r²SCAN", "program": "dft", "energy_above_hull_meV_per_atom": 28, "magnetic_order": "none"}, "notes_on_the_results": {"notes": ["It is zero, since the crystal has an inversion centre.", "The remaining notes are on the crystal's structure and ground state.", "The crystal's relaxation began in space group P1 with 12 atoms in the primitive cell, and ended within 0.03 Å of the higher symmetry of space group P-1."]}}